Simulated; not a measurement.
{"formula": "AuRhTe4", "space_group": "P2/m", "property": "band gap", "method": {"name": "HSE06, without phonons or spin–orbit coupling, but for the values that name the coupling", "program": "dft", "known_error": "In our tests HSE06 closed several narrow gaps, of up to 0.3 eV, and an optical one of 0.75 eV. A zero can also be false where the real crystal has a lower symmetry."}, "notes": ["The calculation keeps the crystal's symmetry, so it could miss a gap that needs orbitals or charges to order, or atoms to pair."], "caution": "The crystal's structure or ground state is in some doubt; see the notes after the results.", "structure": {"cell": {"a": 5.271, "b": 4.034, "c": 7.429, "beta": 89.43}, "sites": [["Au", "1a", 0, 0, 0], ["Rh", "1f", 0, 0.5, 0.5], ["Te", "2m", 0.2855, 0, 0.6191], ["Te", "2n", 0.2277, 0.5, 0.1796]], "relaxed_in": "r²SCAN+rVV10", "starting_structure": "a guess, made by putting other elements into another crystal's structure, and relaxing or resizing it with learned potentials"}, "values": {"band_gap_eV": 0.0, "band_gap_with_spin_orbit_eV": 0.0}, "ground_state": {"method": "r²SCAN+rVV10", "program": "dft", "energy_above_hull_meV_per_atom": 0, "band_gap_eV": 0.0, "band_gap_with_spin_orbit_eV": 0.0, "magnetic_order": "none"}, "notes_on_the_results": {"notes": ["The valence and conduction bands overlap, by at least 0.42 eV.", "When HSE06 is made self-consistent with spin–orbit coupling, any gap is still under 0.05 eV.", "The remaining notes are on the crystal's structure and ground state.", "Learned potentials relaxed some other structures of this formula and put them higher, and DFT didn't calculate them, so one may still be lower."]}, "run_times": {"this_property": ["HSE06 single point with band energies (6 atoms, 96 k-points, bands at 12 k-points): 21 s on 16 vCPUs (AMD EPYC).", "HSE06 single point (6 atoms, 96 k-points): 14 s on 16 vCPUs (AMD EPYC).", "HSE06+SOC single point with band energies (6 atoms, 96 k-points, bands at 4 k-points): 2.8 min on 16 vCPUs (AMD EPYC).", "Together these used 54 vCPU-minutes."]}}